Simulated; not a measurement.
{"formula": "La2RuSi3", "space_group": "Fmmm", "property": "orbital make-up of the electronic states", "method": {"name": "r²SCAN, with Löwdin's projections of the states", "program": "our DFT code", "known_error": "In our tests on 61 crystals, our DFT code and VASP agreed within 0.05 eV on a centre and 1 point on a share nine times in ten, but another choice of orbitals often changes a share by 10 to 60% of itself, and typically moves a centre by 0.1 eV, or by 0.3 for an early metal's d and 0.7 for a metal's p."}, "notes": ["Our DFT code projects the states on free atoms' orbitals, made orthogonal by Löwdin's method, and our own script averages over energy, so counts and shares are approximate.", "A shell's centre is the mean energy of the middle 80% of its filled states, over all its element's atoms, and its marks are the means around their 10% and 90% points. Its count includes its share of the bonds, so a formally empty shell has one too.", "Energies are from the Fermi level, and states are counted down to −12 eV, or −17 for La 5d and Si 3p. A shell may have gaps between its marks, so its centre is a mean and needn't be a level. Weight in a distant band can pull a mark far out, and the centre too.", "Densities of states are of both spins, and are converged to about 5%, except beside narrow peaks and in dips. Those at the Fermi level are averaged over about 0.1 eV, so beside a steep edge they take in its tail.", "The rest of the states lies in shells that aren't named, such as most elements' outer s, or in no orbital, as between the atoms. Most metals' empty p shells aren't projected on, so their neighbours' counts and shares take in part of that weight.", "The d shell of La is wide enough to take in part of the neighbours' states, so its weight in the filled states and at the Fermi level can be too high.", "The f shell of La is empty in the free atom, so its count is mixed in from other states, and its weight in the filled states and at the Fermi level depends much on the projection."], "structure": {"cell": {"a": 8.357, "b": 8.729, "c": 14.355}, "sites": [["La", "8f", 0.25, 0.25, 0.25], ["La", "8h", 0, 0.2418, 0], ["Ru", "8i", 0, 0, 0.1664], ["Si", "8i", 0, 0, 0.3322], ["Si", "16n", 0.2505, 0, 0.4156]], "relaxed_in": "r²SCAN", "starting_structure": "a calculated one from the Alexandria database"}, "values": {"filled_shells": {"La 5d": {"electrons_per_atom": 2.1, "centre_eV": -2.29, "lower_mark_eV": -7.4, "upper_mark_eV": -0.3}, "La 4f": {"electrons_per_atom": 0.2, "centre_eV": -1.37, "lower_mark_eV": -4.5, "upper_mark_eV": -0.2}, "Ru 4d": {"electrons_per_atom": 7.5, "centre_eV": -1.77, "lower_mark_eV": -3.7, "upper_mark_eV": -0.5}, "Si 3p": {"electrons_per_atom": 2.9, "centre_eV": -3.01, "lower_mark_eV": -7.8, "upper_mark_eV": -0.6}}, "states_at_the_fermi_level_per_eV_per_atom": 0.71, "mean_states_per_eV_per_atom_in_ranges_from_the_fermi_level": {"−1.5 to 0 eV": 0.87, "−0.3 to 0 eV": 0.78, "0 to 0.3 eV": 0.51, "0 to 1.5 eV": 0.42}, "shares_at_the_fermi_level_percent": {"Si 3p": 30, "La 5d": 30, "Ru 4d": 27, "La 4f": 4, "the rest": 8}, "states_at_the_fermi_level_per_eV_per_atom_of_its_element": {"La 5d": 0.64, "La 4f": 0.094, "Ru 4d": 1.17, "Si 3p": 0.43}}, "ground_state": {"method": "r²SCAN", "program": "our DFT code", "energy_above_hull_meV_per_atom": 86, "magnetic_order": "none"}, "notes_on_the_results": {"notes": ["Within 1.5 eV of the Fermi level the density of states, per eV and atom and averaged over about 0.1 eV, is highest (1.14) at −0.75 eV. It stays above half of that from −1.68 to +0.13 eV, which reaches beyond those 1.5 eV. Within 1.5 eV of the Fermi level it is lowest (0.27) at +1.10 eV."]}, "run_times": {"this_property": ["Our DFT code, r²SCAN single point with density of states (12 atoms, 7×7×7 k-mesh, 12×12×12 k-mesh for the density of states): 36 s on 16 vCPUs (AMD EPYC)."]}}